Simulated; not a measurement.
{"material": "amorphous SiO₂/largely crystalline HfO₂ with an oxide layer of Be, at 3.6×10¹⁴ cations/cm²", "family": "thinner and thicker dipole layers between amorphous silica and largely crystalline hafnia", "design": {"dopant": "Be", "codopant": null, "share": 50, "cations": 4}, "added_cations_1e14_per_cm2": {"Be": 3.63}, "method": "Learned potentials made this structure. NEP89 quenched the two films, and PET-MAD relaxed them, and then, with every mass set to 25 u, melted the middle of the stack at 5000 K, held it at 3200 K for 4.5 ps, cooled it to 1400 K in 9 ps and then to 100 K, and relaxed it. r²SCAN at 500 eV (PAW, Γ point, dipole correction) then relaxed it for up to 12 steps, towards 0.12 eV/Å. Atoms tagged 0 stayed where the potentials put them, and those tagged 2 moved as one body. The undoped stacks' and crystalline oxides' values were calculated beforehand in the DFT code, with the same PAW files. A threshold shift is the vacuum step of a blank, which is the same stack with a layer of HfO₂, less this stack's. The blank's layer has as many cations as this one. What HSE06 adds to the blank is taken from a blank with eight. No cell was tested for whether bonds still join the silica to the hafnia.", "check_against_measurements": "At this dose the method failed its check. With La, Al and Y, mean shifts from the blank were 0.165 V off, where predicting no shift gives 0.166, though the three came out in the measured order. From the stack with no layer, which wasn't the check's zero, they were 0.05 V off. The measured values were interpolated or scaled from other doses, and the other elements and quantities are unchecked at this one. No measured shift was compared for Be.", "limits": "There is no silicon channel, gate metal or fixed charge, and the layer was put at the interface by hand. The potentials have no explicit long-range electrostatics. PET-MAD's energies favour large dipoles more than r²SCAN's do, so it probably exaggerates differences between layers. The slab's free faces can set its gap. The melt's height is fixed by an assumed volume for each oxide, which the added thickness mostly repeats.", "note": "This is one small glass. Its step scatters from glass to glass by 0.6 to 1.2 V, depending on the layer, so only the mean of many is a prediction. A state's shares are as the DFT code divides it among the atoms, and another division would give other shares.", "zero_of_the_shifts": "The blank only adds HfO₂ to HfO₂, which should shift nothing, yet its vacuum step lies 0.21 ± 0.05 V from that of the stack with no layer, for an unknown cause. So the zero of these shifts is unsure by about that much, and those from the blank were mostly more negative than the measured ones.", "threshold_shift_of_all_cells_V": {"mean": 0.007, "standard_error": 0.064, "cells": 128, "mean_from_the_stack_with_no_layer": 0.22}, "r2SCAN": {"vacuum_step_hafnia_less_silica_eV": -0.584, "slab_gap_eV": 3.929, "highest_filled_state_shares": {"O": 0.96, "Si": 0.0, "Hf": 0.04, "Be": 0.0}, "lowest_empty_state_shares": {"O": 0.46, "Si": 0.0, "Hf": 0.54, "Be": 0.0}, "threshold_shift_V": -1.295, "largest_force_left_eV_per_angstrom": 0.119, "dopants": {"Be": {"effective_coordination_number": 2.94, "oxygen_bond_angstrom": 1.551, "share_of_its_oxygens_on_Si": 0.56, "share_of_its_oxygens_on_Hf": 0.44}}, "Si_O_Si_bridges": 40, "oxygens_on_one_Si": 16, "O_O_bonds": 0}, "structure_from_the_learned_potentials": {"cell_angstrom": [10.5, 10.5, 27.0], "elements": "O Si Si O O Si Si O O Si O O O O O O Si Si O O O O O Si O O O O O Si O O Si Si Si O O O O O Si O Si O O Si O Si O O O O O O Si Si Si O Si O Si O O O O O Si Si Si O O O O O Hf O O O O O Hf O Hf O Hf O O O O Hf O O O O O Hf O Hf Hf O Hf O O Hf Hf O O O O Hf O O Hf O O Hf Hf O Hf Hf O Hf Hf O O O Hf O O O O Hf O Hf O O Hf Hf O O O O O O O Be O O Be Be Be O", "tags": "10001001011011011111001100001111101001110010110010011001110010110010011122221221212122121122222112222121121211221221121211111121211221122211111111111111", "positions_angstrom": [[2.888, 1.474, 10.039], [0.858, 0.258, 6.492], [0.683, 7.931, 6.144], [0.767, 7.976, 7.775], [3.924, 3.894, 9.406], [5.648, 7.048, 6.399], [1.409, 3.101, 6.557], [6.81, 2.631, 16.521], [6.904, 7.275, 5.347], [4.912, 1.024, 13.082], [1.983, 8.644, 12.075], [8.52, 2.298, 8.02], [5.71, 0.48, 11.811], [4.597, 3.66, 15.512], [2.857, 6.079, 7.864], [4.642, 8.223, 11.966], [5.707, 4.592, 14.586], [6.783, 0.051, 10.683], [0.062, 9.428, 10.202], [2.292, 8.42, 9.428], [10.346, 3.455, 6.299], [1.143, 9.414, 5.61], [4.04, 2.389, 12.83], [0.546, 9.302, 11.778], [4.306, 6.373, 5.743], [8.108, 4.556, 6.798], [7.948, 8.412, 7.431], [8.141, 2.042, 5.547], [9.924, 8.489, 12.565], [7.857, 2.708, 9.413], [7.799, 4.712, 11.797], [6.779, 3.452, 14.063], [7.021, 2.099, 14.921], [8.178, 8.204, 5.811], [8.286, 8.565, 12.393], [1.36, 10.481, 8.015], [1.685, 6.778, 5.616], [5.756, 1.091, 14.464], [6.364, 9.522, 9.456], [4.276, 6.787, 16.855], [8.206, 0.493, 6.1], [6.148, 6.028, 7.547], [9.142, 3.795, 11.832], [6.993, 0.261, 7.195], [4.372, 9.805, 16.959], [3.439, 8.81, 12.802], [1.627, 2.932, 8.144], [8.802, 3.104, 6.623], [0.67, 0.346, 12.337], [5.395, 8.51, 7.128], [6.852, 3.969, 9.049], [9.097, 3.074, 10.366], [3.788, 6.444, 10.148], [9.749, 0.4, 6.614], [2.838, 5.842, 6.27], [2.631, 2.963, 9.444], [7.49, 5.948, 10.801], [8.357, 1.269, 14.792], [6.639, 9.308, 7.864], [1.596, 1.596, 5.924], [1.294, 4.981, 11.356], [2.412, 4.269, 5.984], [5.871, 5.9, 10.664], [7.068, 1.458, 9.98], [9.667, 7.594, 5.621], [8.064, 9.692, 5.105], [2.484, 6.811, 9.292], [0.899, 9.18, 8.866], [7.376, 5.182, 8.116], [8.18, 5.994, 9.285], [10.374, 8.438, 18.174], [1.712, 3.441, 10.799], [4.576, 6.633, 20.083], [4.246, 8.383, 21.894], [3.098, 10.133, 21.468], [7.055, 4.883, 21.848], [7.614, 8.552, 13.801], [9.499, 8.386, 21.891], [7.098, 10.136, 19.888], [9.386, 2.71, 12.949], [0.434, 1.383, 20.362], [1.318, 5.974, 10.066], [5.691, 4.882, 20.37], [0.53, 4.976, 18.156], [3.101, 3.133, 21.466], [1.803, 4.888, 21.844], [1.531, 2.533, 13.49], [7.104, 6.627, 19.886], [0.56, 1.587, 15.862], [3.087, 0.301, 18.149], [4.574, 3.133, 20.075], [4.572, 10.136, 20.084], [9.825, 6.637, 20.078], [1.801, 1.383, 21.834], [9.498, 4.888, 21.895], [6.546, 9.936, 17.568], [8.292, 5.692, 17.609], [8.354, 6.634, 21.471], [5.689, 1.385, 20.373], [9.496, 1.379, 21.89], [8.352, 3.134, 21.476], [3.395, 8.339, 14.32], [1.848, 3.137, 19.882], [4.879, 3.021, 17.38], [2.313, 1.565, 11.957], [7.104, 3.134, 19.89], [1.916, 9.691, 17.088], [9.824, 3.137, 20.086], [0.748, 1.27, 18.307], [10.354, 10.358, 17.078], [9.818, 10.133, 20.073], [7.057, 8.383, 21.84], [2.904, 4.025, 14.058], [1.848, 10.13, 19.881], [1.853, 6.633, 19.882], [1.029, 3.15, 17.215], [10.254, 1.289, 14.118], [4.243, 1.388, 21.894], [6.217, 6.639, 17.239], [3.1, 6.632, 21.469], [6.48, 5.643, 15.502], [7.97, 3.773, 17.91], [3.09, 8.181, 16.214], [6.96, 8.336, 16.306], [5.456, 1.255, 18.252], [9.305, 7.372, 15.591], [0.439, 4.887, 20.367], [4.63, 5.112, 13.545], [1.805, 8.385, 21.838], [8.013, 9.918, 11.506], [8.403, 0.035, 17.372], [8.352, 10.133, 21.47], [7.054, 1.388, 21.849], [10.186, 6.669, 17.335], [5.811, 4.638, 18.163], [4.245, 4.879, 21.889], [0.438, 8.387, 20.363], [5.686, 8.384, 20.37], [10.276, 4.94, 11.827], [10.437, 9.755, 15.084], [1.872, 4.157, 15.723], [5.887, 8.308, 18.418], [1.205, 7.366, 15.999], [3.555, 0.013, 12.958], [3.05, 2.212, 17.475], [4.84, 7.029, 11.106], [2.214, 5.245, 12.627], [7.864, 7.345, 11.447], [4.635, 5.13, 9.923], [7.956, 8.04, 15.168], [0.064, 8.19, 15.192], [9.505, 3.137, 17.089]]}, "structure_after_r2SCAN": {"cell_angstrom": [10.5, 10.5, 27.0], "elements": "O Si Si O O Si Si O O Si O O O O O O Si Si O O O O O Si O O O O O Si O O Si Si Si O O O O O Si O Si O O Si O Si O O O O O O Si Si Si O Si O Si O O O O O Si Si Si O O O O O Hf O O O O O Hf O Hf O Hf O O O O Hf O O O O O Hf O Hf Hf O Hf O O Hf Hf O O O O Hf O O Hf O O Hf Hf O Hf Hf O Hf Hf O O O Hf O O O O Hf O Hf O O Hf Hf O O O O O O O Be O O Be Be Be O", "tags": "10001001011011011111001100001111101001110010110010011001110010110010011122221221212122121122222112222121121211221221121211111121211221122211111111111111", "positions_angstrom": [[2.773, 1.498, 10.081], [0.858, 0.258, 6.492], [0.683, 7.931, 6.144], [0.767, 7.976, 7.775], [3.905, 3.872, 9.41], [5.648, 7.048, 6.399], [1.409, 3.101, 6.557], [6.487, 2.809, 16.504], [6.904, 7.275, 5.347], [4.758, 1.106, 13.023], [1.829, 8.721, 12.056], [8.52, 2.298, 8.02], [5.595, 0.519, 11.788], [4.297, 3.85, 15.443], [2.857, 6.079, 7.864], [4.474, 8.251, 11.974], [5.426, 4.772, 14.522], [6.663, 0.087, 10.654], [0.001, 9.43, 10.165], [2.286, 8.423, 9.433], [10.346, 3.455, 6.299], [1.143, 9.414, 5.61], [3.885, 2.456, 12.748], [0.393, 9.373, 11.771], [4.306, 6.373, 5.743], [8.108, 4.556, 6.798], [7.948, 8.412, 7.431], [8.141, 2.042, 5.547], [9.772, 8.56, 12.571], [7.798, 2.681, 9.393], [7.624, 4.747, 11.74], [6.532, 3.638, 14.069], [6.772, 2.28, 14.917], [8.178, 8.204, 5.811], [8.14, 8.645, 12.363], [1.36, 10.481, 8.015], [1.685, 6.778, 5.616], [5.549, 1.23, 14.436], [6.308, 9.518, 9.442], [3.911, 7.004, 16.883], [8.206, 0.493, 6.1], [6.148, 6.028, 7.547], [8.977, 3.86, 11.797], [6.993, 0.261, 7.195], [4.018, 10.032, 16.885], [3.276, 8.875, 12.793], [1.627, 2.932, 8.144], [8.802, 3.104, 6.623], [0.49, 0.419, 12.319], [5.395, 8.51, 7.128], [6.852, 3.969, 9.049], [8.988, 3.0, 10.411], [3.591, 6.359, 10.274], [9.749, 0.4, 6.614], [2.838, 5.842, 6.27], [2.586, 2.983, 9.465], [7.373, 6.015, 10.771], [8.118, 1.47, 14.785], [6.639, 9.308, 7.864], [1.596, 1.596, 5.924], [1.123, 5.064, 11.271], [2.412, 4.269, 5.984], [5.758, 5.987, 10.598], [6.921, 1.472, 9.905], [9.667, 7.594, 5.621], [8.064, 9.692, 5.105], [2.408, 6.806, 9.28], [0.899, 9.18, 8.866], [7.376, 5.182, 8.116], [8.127, 6.032, 9.288], [10.015, 8.681, 18.144], [1.638, 3.53, 10.777], [4.21, 6.886, 20.037], [3.88, 8.635, 21.848], [2.731, 10.386, 21.422], [6.688, 5.136, 21.802], [7.379, 8.71, 13.725], [9.133, 8.639, 21.845], [6.731, 10.389, 19.842], [9.232, 2.868, 12.985], [0.067, 1.636, 20.315], [1.15, 6.016, 9.946], [5.324, 5.135, 20.323], [0.186, 5.207, 18.118], [2.734, 3.385, 21.419], [1.436, 5.141, 21.798], [1.371, 2.634, 13.481], [6.737, 6.88, 19.84], [0.27, 1.802, 15.84], [2.75, 0.537, 18.103], [4.207, 3.386, 20.029], [4.206, 10.389, 20.037], [9.458, 6.889, 20.032], [1.435, 1.636, 21.788], [9.132, 5.141, 21.848], [6.182, 10.159, 17.487], [7.936, 5.914, 17.579], [7.987, 6.886, 21.425], [5.322, 1.638, 20.327], [9.13, 1.632, 21.843], [7.985, 3.387, 21.43], [3.163, 8.43, 14.314], [1.482, 3.39, 19.836], [4.545, 3.248, 17.33], [2.146, 1.639, 11.969], [6.737, 3.386, 19.844], [1.575, 9.898, 17.093], [9.458, 3.39, 20.04], [0.382, 1.515, 18.267], [10.011, 10.57, 17.073], [9.452, 10.386, 20.027], [6.691, 8.636, 21.794], [2.619, 4.187, 14.03], [1.482, 10.383, 19.835], [1.486, 6.886, 19.835], [0.704, 3.385, 17.171], [10.021, 1.404, 14.115], [3.876, 1.64, 21.848], [5.868, 6.868, 17.196], [2.734, 6.885, 21.423], [6.122, 5.863, 15.456], [7.646, 3.996, 17.874], [2.757, 8.391, 16.198], [6.578, 8.56, 16.216], [5.074, 1.478, 18.202], [8.957, 7.59, 15.588], [0.073, 5.14, 20.321], [4.383, 5.234, 13.416], [1.438, 8.638, 21.792], [7.927, 9.995, 11.457], [8.052, 0.239, 17.319], [7.985, 10.385, 21.424], [6.688, 1.64, 21.803], [9.838, 6.897, 17.321], [5.455, 4.872, 18.11], [3.878, 5.132, 21.842], [0.071, 8.64, 20.317], [5.32, 8.637, 20.323], [10.081, 5.015, 11.657], [10.128, 9.94, 15.075], [1.573, 4.376, 15.674], [5.553, 8.55, 18.365], [0.866, 7.577, 15.991], [3.419, 0.074, 12.927], [2.709, 2.446, 17.416], [4.659, 6.997, 11.192], [1.924, 5.401, 12.605], [7.744, 7.4, 11.442], [4.53, 5.13, 9.967], [7.62, 8.244, 15.126], [-0.271, 8.377, 15.186], [9.174, 3.392, 17.026]]}, "run_times": ["melt and quench of 2 cells with the learned potential PET-MAD, 64 runs (152 atoms): 2,042 to 4,110 s each on 4 vCPUs (AMD EPYC, Intel Xeon).", "r²SCAN relaxation, 128 runs (152 atoms): 95 to 919 s each on 16 vCPUs (AMD EPYC, Intel Xeon).", "HSE06 single point, 4 runs (152 atoms): 384 to 696 s each on 16 vCPUs (AMD EPYC, Intel Xeon)."]}